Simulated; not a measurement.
{"formula": "Ba2Ca2Bi2S", "space_group": "I4/mmm", "property": "spin–orbit splittings at the band edges", "method": {"name": "r²SCAN with spin–orbit coupling", "program": "dft", "known_error": "In our tests on 11 semiconductors with no atom heavier than tellurium, r²SCAN's split-off energies were typically 5% under the measured ones (in Carrier and Wei, arXiv:cond-mat/0403409), while its gaps are usually too narrow, and its spin splittings have had only one test against measurement (Sakano et al., arXiv:1205.3005)."}, "notes": ["The bands, and so the gap, were made self-consistent with spin–orbit coupling, with no atom moved.", "The crystal has an inversion, which with time reversal keeps every level twofold, so no band's spins are split.", "Coordinates of k are in the reciprocal axes of the conventional cell.", "The remaining notes are on the crystal's structure and ground state.", "The ground state's two gaps alone don't show whether spin–orbit coupling has inverted the bands.", "Without spin–orbit coupling, the gap in r²SCAN+rVV10 of a compound of Pb, Bi or Po can be far wider than the real one, as it is in PbTe and Bi₂Te₃.", "With spin–orbit coupling a gap in r²SCAN+rVV10 is usually too narrow, unless the bands are inverted, so it needn't be nearer the real one than the gap without."], "caution": "Some of these results are doubtful; see the notes after them.", "values": {"r²SCAN_gap_without_the_coupling_eV": 0.82, "r²SCAN_gap_with_the_coupling_eV": 0.31, "valence_top_at": "zone-boundary point k = (0, 0, 1)", "conduction_bottom_at": "zone-boundary point k = (0, 0, 1)", "valence_spin_splitting_meV": 0, "valence_spin_splitting_coefficient_α_eV_Å": 0, "conduction_spin_splitting_meV": 0, "conduction_spin_splitting_coefficient_α_eV_Å": 0}, "structure": {"cell": {"a": 5.262, "c": 18.176}, "sites": [["Ba", "4e", 0, 0, 0.173], ["Ca", "4c", 0, 0.5, 0], ["Bi", "4e", 0, 0, 0.373], ["S", "2a", 0, 0, 0]], "relaxed_in": "r²SCAN+rVV10", "starting_structure": "a calculated one from the Alexandria database"}, "ground_state": {"method": "r²SCAN+rVV10", "program": "dft", "energy_above_hull_meV_per_atom": 0, "magnetic_order": "none"}, "notes_on_the_results": {"notes": ["In so narrow a gap the coupling may have inverted the bands, which this calculation doesn't check.", "Without the coupling, neither edge is a threefold level that lies clear of the other bands, so no split-off energy is given."]}, "run_times": {"this_property": ["r²SCAN single point, 2 runs (7 atoms): 4 s (36 k-points) and 5 s (147 k-points) on 4 vCPUs (AMD EPYC).", "r²SCAN single point with band energies, 6 runs (7 atoms, 100 k-points): from 7 s (bands at 6 k-points) to 18 s (bands at 55 k-points) on 4 vCPUs, summing to 61 s.", "r²SCAN+SOC single point with band energies (7 atoms, 75 k-points, with a search for the band edges): 32 s on 16 vCPUs (AMD EPYC).", "Together these used 13 vCPU-minutes."]}}